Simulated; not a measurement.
{"property": "core-level binding energies and their shifts (XPS)", "surface": "hydroxylated α-Al₂O₃(0001), with 15.3 bridging OH per nm²", "species": "HexSH (hexanethiol), adsorbed whole. No atom of it is within bonding distance of the surface. It donates 1 hydrogen bond and accepts 1 hydrogen bond.", "structure_from": "r²SCAN+rVV10 in our DFT code relaxed it, after a search with a learned potential. It's the lowest structure found in which the adsorbate stays whole, and its reactions, which may lead lower, weren't searched for. In that functional it lies at -0.82 eV from the clean slab and the free adsorbate.", "series": ["Core levels after adsorption of H2S and the thiols, RSH, on hydroxylated α-Al₂O₃(0001), with 15.3 bridging OH per nm², changing the group R", "Core levels after adsorption of HexSH on hydroxylated crystalline oxides, changing the oxide", "Core levels after adsorption of HexSH on the metals, nitrides and oxides that meet in selective deposition, changing the surface"], "slab": "The slab was cut from the bulk crystal, with 4 Al–O₃–Al layers, of which the lowest is held. Each outer Al was replaced by three H. Its back is bare and relaxed. Here its cell has 49 Al, 84 O, 35 H, 6 C and S in all, on 1.37 nm², which makes 0.73 of the added species per nm².", "definition": "A binding energy is the energy that takes one electron out of that atom's core shell, with the other electrons relaxed and the nuclei held, as in the main line of an X-ray photoelectron spectrum (XPS). It counts from the clean face's vacuum level, with the substrate's own lines held where they are on the clean face, as spectra are aligned in practice. A measured spectrum counts from the sample's Fermi level, and so lies several eV lower, so it's the distances between the lines here, the substrate's included, that compare with one. A shift is this line less the other, so that a positive one is a higher binding energy. Its initial-state part is the change in the depth of the shell's Kohn–Sham level without a hole, and its final-state part is the rest, which is negative where the hole is better screened. Satellites, multiplets and vibrations are left out.", "method": "Plane-wave PAW DFT in VASP 6.6.1, in r²SCAN, HSE06 and PBEsol, all on that one structure, with a cutoff of 450 eV, real-space projectors, Gaussian smearing of 0.05 eV, the Γ point, and the Coulomb kernel cut off across the vacuum. The PAW files are Al_GW, O, H, C and S_GW. Each energy is the difference of two self-consistent total energies, with and without the hole (ΔSCF). The hole is spherical and has no spin, and the rest of the core is frozen. The runs have no spin. The electron leaves the slab. Our own classical correction turns the thin slab, with a hole in every cell, into a thick solid with one hole. It treats the hole as a charge in a layered dielectric (after Komsa and Pasquarello, Phys. Rev. Lett. 110, 095505, 2013), whose permittivity is the slab's own answer to a field in r²SCAN. With a hole the bands' fillings are held, with few or no empty bands, so VASP's warnings of too few bands and of their order are expected. The energy is minimised until a step gains under 3 meV, or for at most 16 steps (twice, if those still gain over 30), in PBEsol from the ground state's orbitals, and then in each other functional from the last one's. That aims at the state which grows out of the ground state, though where the hole pulls an empty level down, electrons can drift into it. Charges are Bader's, from critic2, and count the hole's own. They're only a rough guide to a shift, since a hole makes its atom's basin swell, and the border between two atoms of one element moves easily. So a species' gain of Bader electrons overstates what the hole draws from the slab, most of all where its atom is bonded to the surface. A bond here is a distance within about 0.4 Å of the sum of two covalent radii.", "scale": "The calculation gives only differences, so each functional is made to match one measured line of each element, which no shift depends on: S 2p3/2 at 170.2 eV in H2S gas (as given by Jolly, 1980); C 1s at 290.84 eV in CH4 gas (as given by Wang and Chong, 2025); Al 2p3/2 at 72.7 eV from the Fermi level in aluminium (as given by Preobrajenski et al., 2021), with HSE06 made to match r²SCAN on AlCl3 gas instead; O 1s at 539.9 eV in H2O gas (as given by Ozaki et al., 2016). ", "known_errors": "Our lab check was on OH, water and small molecules on oxides, half of them on TiO₂. r²SCAN missed 14 measured shifts between two lines of one element in one sample by 0.30 eV on average, or 11% of their mean size (HSE06 by 0.31 eV and PBEsol by 0.29 eV), and by 1.1 at most, and had the right sign in 14 of the 14 of 0.2 eV or more. It missed 4 distances between lines of unlike elements by 0.34 eV on average, or 0.16% (HSE06 by 0.26 eV and PBEsol by 0.53 eV), and by 0.5 at most. That met our own marks. It had no case like this one, with such a species on this sort of substrate, so these values' errors may be larger. The scale of Al is set in a metallic crystal, and carries over to other materials less well. On such scales r²SCAN's binding energies of gases were off from measurements by -0.1 to +0.1 eV for Sn, -1.2 to -0.3 eV for Ti, -1.1 to -0.3 eV for Cr, +0.3 to +0.4 eV for Fe and +0.2 to +0.9 eV for Co (at most 0.3%), and no other element was tested. A distance between such a line and another element's has that error too, and shifts between like compounds should be surer. On the molecules by which we chose the PAW files, r²SCAN's shifts differed on average from those of all-electron PySCF, whose whole core relaxes, by 0.29 eV for S (6%; 6 molecules; 0.05 eV in the final-state part alone), 0.05 eV for C (1%; 10 molecules; 0.03 eV in the final-state part alone), 0.15 eV for Al (6%; 6 molecules; 0.09 eV in the final-state part alone) and 0.03 eV for O (2%; 8 molecules; 0.05 eV in the final-state part alone). In tests on a few insulators and semiconductors, a line moved by 0.03 eV on average and 0.16 at most with the holes twice as far apart, at the same coverage (21 holes, in PBEsol); by 0.03 eV on average and 0.10 at most with a thicker slab (9 holes, in PBEsol); by 0.01 eV on average and 0.08 at most with a finer k-mesh (15 holes, in PBEsol); by 0.03 eV on average and 0.13 at most with a cutoff of 600 eV and exact projectors (9 holes, in r²SCAN). Between our thin slabs of one compound, the distance of the substrate's own lines from each other varies by up to about 0.4 eV (0.7 in SrTiO₃). No shift of a surface species from a free molecule was checked against measurements, and such a one also has the error of the face's vacuum level. The lines are for this coverage, and include the field of the species in the other cells. In three PBEsol tests outside metals, a quarter of the coverage moved a line by 0.14 to 0.37 eV, or 14 to 27% of the species' change to the vacuum level. A line also depends on its structure: bonds 0.02 Å shorter moved one molecule's Hf 4f by 0.22 eV.", "substrate": {"about": "Its own lines are of a hole on one atom near the clean slab's middle, which is only 4 Å under its outermost atoms, moved by their initial-state shifts to the mean of that element's atoms there.", "binding_energy_eV": {"Al 2p3/2": {"r²SCAN": 77.52, "HSE06": 77.42, "PBEsol": 77.28}, "O 1s": {"r²SCAN": 534.24, "HSE06": 534.16, "PBEsol": 534.34}}, "standard_deviation_of_those_atoms'_levels_in_r²SCAN_eV": {"Al": 0.13, "O": 0.04}, "electronic_permittivity_in_the_slab's_middle_in_r²SCAN": 3.1, "change_of_the_vacuum_level_from_the_clean_face's_in_r²SCAN_eV": 0.12}, "lines": [{"line": "S 2p3/2", "atom": "S1", "which_is": "S in HexSH (which has no bond to the surface), bonded to H and C", "atoms_like_it_with_itself": 1, "bond_lengths_ang": {"H": [1.35], "C": [1.83]}, "hydrogen_bonds": ["accepted from O, 2.46 Å from the H", "donated to O, 2.10 Å from the H"], "height_over_the_clean_face's_outermost_heavy_atom_ang": 3.0, "binding_energy_eV": {"r²SCAN": 167.57, "HSE06": 167.6, "PBEsol": 167.57}, "in_r²SCAN": {"bader_charge_without_and_with_the_hole_e": [-0.11, -0.08], "species'_gain_of_bader_electrons_with_the_hole": 0.12, "correction_for_the_hole's_images_already_included_eV": 2.59}}, {"line": "C 1s", "atom": "C2", "which_is": "C in HexSH (which has no bond to the surface), bonded to 2 H, C and S", "atoms_like_it_with_itself": 1, "bond_lengths_ang": {"H": [1.09, 1.09], "C": [1.53], "S": [1.83]}, "height_over_the_clean_face's_outermost_heavy_atom_ang": 3.2, "binding_energy_eV": {"r²SCAN": 290.04, "HSE06": 290.06, "PBEsol": 290.03}, "in_r²SCAN": {"bader_charge_without_and_with_the_hole_e": [-0.07, -1.07], "species'_gain_of_bader_electrons_with_the_hole": 0.08, "correction_for_the_hole's_images_already_included_eV": 2.64}}, {"line": "C 1s", "atom": "C3", "which_is": "C in HexSH (which has no bond to the surface), bonded to 3 H and C", "atoms_like_it_with_itself": 1, "bond_lengths_ang": {"H": [1.09, 1.1, 1.1], "C": [1.52]}, "height_over_the_clean_face's_outermost_heavy_atom_ang": 3.1, "binding_energy_eV": {"r²SCAN": 289.48, "HSE06": 289.49, "PBEsol": 289.46}, "in_r²SCAN": {"bader_charge_without_and_with_the_hole_e": [0.03, -1.09], "species'_gain_of_bader_electrons_with_the_hole": 0.06, "correction_for_the_hole's_images_already_included_eV": 2.64}}, {"line": "C 1s", "atom": "C4", "which_is": "C in HexSH (which has no bond to the surface), bonded to 2 H and 2 C", "atoms_like_it_with_itself": 4, "bond_lengths_ang": {"H": [1.1, 1.1], "C": [1.52, 1.53]}, "height_over_the_clean_face's_outermost_heavy_atom_ang": 4.1, "binding_energy_eV": {"r²SCAN": 289.7, "HSE06": 289.71, "PBEsol": 289.72}, "in_r²SCAN": {"bader_charge_without_and_with_the_hole_e": [0.06, -1.06], "species'_gain_of_bader_electrons_with_the_hole": 0.06, "range_of_the_like_atoms'_initial-state_shifts_from_this_one_eV": [-0.02, 0.14], "correction_for_the_hole's_images_already_included_eV": 2.74}}], "structure": {"about": "In Å, with z along the outward normal. The atoms with lines are numbered, and the rest of the species and the slab's nearest atoms follow.", "cell_ang": [[12.576, 0.0, 0.0], [-6.288, 10.891, 0.0], [0.0, 0.0, 22.0]], "atoms": ["S1 0.00 0.00 0.00", "C2 -0.80 -1.63 0.19", "C3 -3.13 -6.66 0.13", "C4 -2.29 -5.80 1.06", "C -1.48 -4.73 0.34", "C -0.61 -3.92 1.29", "C 0.13 -2.73 0.67", "H -3.67 -7.44 0.67", "H -2.50 -7.14 -0.62", "H -3.88 -6.04 -0.39", "H -1.60 -6.44 1.62", "H -2.93 -5.32 1.81", "H -0.84 -5.21 -0.41", "H -2.17 -4.07 -0.22", "H 0.11 -4.59 1.76", "H -1.24 -3.54 2.11", "H 0.77 -3.08 -0.15", "H 0.81 -2.31 1.42", "H -1.29 -1.89 -0.75", "H -1.58 -1.46 0.93", "H 0.64 -0.21 -1.18", "H 2.45 3.53 -2.15", "O 1.27 0.60 -3.01", "H -0.24 -4.22 -2.16", "H -1.16 0.40 -2.14", "H 1.00 -2.38 -2.22", "H -2.68 -5.44 -2.19", "H -1.59 -1.88 -3.01", "O -2.33 -2.50 -3.00", "O 0.55 -2.05 -3.00", "O -1.43 -7.17 -3.00", "H 2.02 1.22 -2.98", "O -1.30 0.16 -3.06", "O -0.39 -4.50 -3.06", "H -0.07 2.35 -2.16", "O -3.06 -5.16 -3.02", "O 2.30 3.27 -3.06", "H -0.68 -6.56 -2.98", "H -3.57 -0.77 -2.19", "Al 1.67 -0.92 -3.92", "H 3.38 -1.15 -2.16", "H -5.17 -5.01 -2.98", "O 2.16 -4.06 -3.00", "O -5.93 -5.62 -3.00", "O 3.21 -1.40 -3.06"]}, "run_times": ["the ground state of a slab in VASP, in PBEsol and then r²SCAN and then HSE06, with its answer to a field (175 atoms): 1,654 s on 16 vCPUs (Intel Xeon).", "a core hole of a slab in VASP, in PBEsol and then r²SCAN and then HSE06, 4 runs (175 atoms): 735 to 1,426 s each on 16 vCPUs (AMD EPYC, Intel Xeon)."]}